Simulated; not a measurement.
{"fragment": "Ru(CH3NC(CH3)NCH2)", "formula": "RuC4H8N2", "face": "Ru(0001)", "about": "Part of a network of reactions for the thermal atomic layer deposition of Ru on itself. The slab was cut from the crystal at rev-vdW-DF2's lattice (a = 2.711, c = 4.276 Å), and is 6.4 Å thick, with its lowest 50% of atoms held. In rev-vdW-DF2's tests of this slab with Cl, CO and an adatom, a finer k-mesh than the energies' moved an energy of adsorption by up to 0.01 eV (0.5%), a wider cell (where the site was the same) by 0.01 eV (0.6%), and more held layers by 0.07 eV (3.3%), where the percentages are of those energies' mean size.", "method": "Plane-wave PAW DFT. rev-vdW-DF2 made the structures and vibrations, from starts that learned potentials proposed, and r²SCAN+rVV10, optB88-vdW and RPBE are single points on those structures. optB88-vdW is close kin to rev-vdW-DF2, so their agreement shows little, and RPBE has no dispersion, so it binds large fragments too weakly. A star marks what is adsorbed. Each fragment is alone in its cell on a clean face, where a film that grows is crowded and rough. Energies are electronic, with no zero-point energy unless they say so. The slab is Ru64, with its lowest 32 atoms held, in a cell of 1.02 nm² by 25 Å, with a dipole correction. Its k-mesh is 2×2 shifted for structures and 3×3 shifted for energies, which are extrapolated from a Gaussian smearing of 0.2 eV. Each energy had a search for lower electronic states. rev-vdW-DF2's also tested for a magnet, and the other methods have spin only where it found one. Free molecules and solids were relaxed in rev-vdW-DF2 too, in cells and meshes of their own, and each method has one cutoff for them and the slab. Atoms count as bonded within 1.22 times the sum of their covalent radii plus 0.1 Å, and hollows of different stacking aren't told apart. Wavenumbers are with the slab held still, so by the reduced mass the stretch of a bond to one of its atoms is too low, by up to about half where that atom is much the lighter.", "search": "The learned potential PET-MAD relaxed 112 starts, which were made by docking it at random sites. It then tried 96 changes to the lowest. Another learned potential relaxed 144 more starts. DFT relaxed 4 of the proposed structures.", "known_errors": ["Against 9 binding energies of H, O and small molecules on Ru, Rh and Ir, derived from measurements, the mean absolute error was 0.33 eV (29% of the mean size) in rev-vdW-DF2, 0.49 (43%) in r²SCAN+rVV10, 0.33 (29%) in optB88-vdW and 0.29 (25%) in RPBE. In rev-vdW-DF2, all of them were too strong. RPBE's error is mostly that of NH₃ and two alkanes, which it binds too weakly or not at all. In rev-vdW-DF2, 7 differences between them of over 0.2 eV (0.61 on average) were 25% off, and 100% had the right sign. So rev-vdW-DF2 missed our pass mark (0.2 eV and 25%, with differences under 50% off and 85% right in sign). Trends between faces are barely tested. No measured case had a halogen, a precursor or a large ligand, or was on Mo or a compound.", "In all 26 whole reactions that were checked against tabulated enthalpies (of metal halides, carbonyls and RuO₄), all four methods put the way from the gaseous precursor to the film too far uphill, by a mean 1.6 to 1.9 eV a molecule (47% to 57% of the mean size). Their spread doesn't show this error, and how it's shared among the steps is unknown.", "A random 75 early fragments were searched again, about three times as hard and from another seed. In rev-vdW-DF2 that found a state over 0.1 eV lower (3% of a mean formation energy) in 6 of them, by at most 0.8 eV. The larger ones among them had had about 50 to 65 starts on PET-MAD, where later ones have 112."], "first_starts_that_became_something_else_on_PET-MAD": {"RuH(CH3NC(CH3)NCH)*": 5, "Ru* + CH3NC(CH3)NCH2*": 1}, "formation_energy_eV": {"reaction": "Ru(solid) + 4 CH4(g) + 2 NH3(g) → Ru(CH3NC(CH3)NCH2)* + 7 H2(g)", "rev-vdW-DF2": 4.3, "r²SCAN+rVV10": 4.72, "optB88-vdW": 4.21, "RPBE": 6.29, "range": "2.08 eV, 43% of their mean size (0.51 eV without RPBE)", "signs": "agree"}, "in_rev-vdW-DF2": {"bonded": "Ru to 3 Ru; C to 2 Ru; H to 1 Ru; N to 1 Ru", "bonds_to_the_slab_Å": {"Ru1–Ru(s)": [2.32, 2.33, 2.61], "C2–Ru(s)": [2.18, 2.39], "H4–Ru(s)": [1.97], "N5–Ru(s)": [2.05]}, "own_bonds_Å": {"C2–H4": 1.17, "C2–N5": 1.44, "N5–C6": 1.33, "C6–C7": 1.51, "Ru1–N11": 2.02, "C6–N11": 1.35, "N11–C12": 1.46}, "bader_charge_e": -0.37, "bader_charges_e": {"Ru1": 0.21, "C2": 0.1, "N5": -1.11, "C6": 1.02, "C7": 0.02, "N11": -1.08, "C12": 0.33}, "work_function_eV": {"clean": 5.3, "with_it": 3.71}, "d_band_centre_of_the_bonded_atoms_when_clean_eV": -1.46, "largest_move_of_a_slab_atom_Å": 0.18, "wavenumbers_cm-1": "35 69 82 96 128 161 170 178 208 239 249 308 322 368 460 511 543 558 655 824 960 1002 1011 1038 1067 1107 1127 1147 1340 1360 1376 1402 1410 1426 1442 1447 1461 2260 2901 2938 2949 2963 2969 3012 3063", "poses_and_their_eV_above_it_on_the_structures_mesh": [["Ru to 3 Ru; C to 2 Ru; H to 1 Ru; N to 1 Ru", 0.0], ["Ru to 3 Ru; C to 1 Ru; N to 1 Ru (×2)", 0.17], ["Ru to 3 Ru; C to 2 Ru; H to 1 Ru; N to 1 Ru", 0.23]], "structure_Å": "Ru1 0.00 0.00 1.72; C2 -0.11 -4.74 1.86; H3 -0.66 -5.32 2.63; H4 0.97 -5.17 1.95; N5 -0.07 -3.31 2.04; C6 -0.09 -2.67 3.20; C7 -0.14 -3.44 4.49; H8 -1.15 -3.40 4.93; H9 0.56 -3.02 5.23; H10 0.12 -4.49 4.33; N11 -0.07 -1.32 3.24; C12 -0.13 -0.65 4.54; H13 -1.03 -0.93 5.12; H14 -0.18 0.44 4.37; H15 0.77 -0.84 5.15; Ru(s) -1.50 -0.48 0.02; Ru(s) 1.53 -0.47 0.03; Ru(s) 0.03 2.03 0.08; Ru(s) 1.37 -5.12 0.03; Ru(s) -1.30 -5.11 0.07; Ru(s) 0.01 -2.73 0.07"}, "run_times": ["a search for a fragment's poses with the learned potential PET-MAD (79 atoms): 961 s on 16 vCPUs (AMD EPYC).", "relaxations with a learned potential, and not DFT (79 atoms): 16 s on one shared H100.", "rev-vdW-DF2 relaxation of a slab, 5 runs (64 to 79 atoms): 29 to 411 s each on 16 vCPUs (AMD EPYC).", "rev-vdW-DF2 single point on a slab, with a search for lower electronic states, 3 runs (64 to 79 atoms): 18 to 413 s each on 16 vCPUs (AMD EPYC).", "r²SCAN+rVV10 single point on a slab, with a search for lower electronic states, 2 runs (64 to 79 atoms): 115 to 200 s each on 16 vCPUs (AMD EPYC).", "optB88-vdW single point on a slab, with a search for lower electronic states, 2 runs (64 to 79 atoms): 35 to 92 s each on 16 vCPUs (AMD EPYC).", "RPBE single point on a slab, with a search for lower electronic states, 2 runs (64 to 79 atoms): 31 to 68 s each on 16 vCPUs (AMD EPYC).", "rev-vdW-DF2 force constants of an adsorbate by finite differences in the DFT code, 3 runs (79 atoms): 472 to 741 s each on 16 vCPUs (AMD EPYC)."]}